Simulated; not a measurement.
{"formula": "MgCoF6", "space_group": "R-3", "property": "lattice thermal conductivity", "of": {"temperature_K": 600}, "method": {"name": "the phonons' Boltzmann equation with three-phonon, four-phonon and isotope scattering but none by spins, and wave-like tunnelling between branches, on forces from r²SCAN+U", "program": "The DFT code, phono3py 4.13 and FourPhonon 1.3, with our own scripts for the force constants", "known_error": "In our test of r²SCAN near 300 K on 7 crystals with such strongly damped phonons, it was typically a factor of 1.4 from the measured value, and mostly too low. None of those was a metal or a magnet, or held hydrogen."}, "notes": ["The crystal is taken as perfectly ordered, and any mixing of its elements on one kind of site, as in a solid solution, would usually lower the conductivity, and greatly if their masses differ widely.", "The conductivity is a mean over directions, for the perfect lattice as it is at 0 K, whether or not that survives to this temperature.", "The force constants were fitted to the forces in 84 randomly displaced supercells, with Born charges found by perturbation theory with PBEsol+U, on the crystal as relaxed in that, with a U of 3.32 eV on Co.", "The strongest bonds set the cubic forces' share, which says little of a loosely held atom.", "The carriers' medians are weighted by the heat that each mode carries, and that of the free path needn't be the product of the other two. These medians follow whichever modes still carry the heat, so more scattering can raise them.", "Branches are counted from the lowest at each wavevector.", "The phonons' mesh has 1,089 wavevectors, and a listed mode's share of the heat is that of all its equivalent wavevectors together. The modes nearest Γ also stand for the longer waves that the mesh misses, so their shares, and those of the lowest frequencies, depend on the mesh. The four-phonon rates are sampled at random, so the lifetime and share of a mode that is scattered mostly that way can be far off.", "Tunnelling between branches is in the conductivity, and is left out of the shares of the heat and of the medians.", "The heat capacity and the diffusivity too are the vibrations' alone.", "Wavevectors q are in the reciprocal axes of the conventional cell.", "The remaining notes are on the crystal's structure and ground state.", "In our tests on five chlorides and bromides, the gap in r²SCAN with a U was up to 1.5 eV too narrow. We have tested no fluoride, whose gap may be several eV too narrow.", "r²SCAN+U can choose the wrong magnetic order, or give one to a crystal that really has none."], "caution": "Some of these results are doubtful; see the notes after them.", "values": {"conductivity_W_per_m_K": 4.1, "conductivity_by_axis_W_per_m_K": {"a": 3.7, "b": 3.7, "c": 4.9}, "isotopically_pure_conductivity_W_per_m_K": 4.1, "conductivity_in_100_nm_grains_W_per_m_K": 3.5, "conductivity_by_axis_within_one_100_nm_grain_W_per_m_K": {"a": 3.2, "b": 3.2, "c": 4.2}, "frequency_below_which_heat_is_carried_in_100_nm_grains_cm-1": {"50%": 79, "90%": 304}, "percent_of_heat_by_the_lowest_three_branches_in_100_nm_grains": 81, "lattice_thermal_diffusivity_mm2_per_s": 1.2, "isochoric_heat_capacity_MJ_per_m3_K": 3.46, "heat_carriers": {"median_free_path_nm": 14, "median_speed_km_per_s": 3.3, "median_lifetime_ps": 3.6, "percent_of_heat_capacity_that_carries_half_the_heat": 1.4}, "frequency_below_which_heat_is_carried_cm-1": {"50%": 72, "90%": 275}, "percent_of_heat_by_frequency_cm-1": {"0 to 50": 25, "50 to 100": 49, "100 to 150": 11, "150 to 200": 3, "200 to 250": 1, "250 to 300": 2, "300 to 350": 4, "over 350": 5}, "percent_of_heat_by_branch": {"1": 39, "2": 30, "3": 14, "4": 1, "5": 2, "6": 2, "7 to 24": 12}, "modes_that_carry_the_most_heat": [{"branch": 1, "at": "q = (1/11, 0, 0)", "equivalent_wavevectors": 6, "frequency_cm-1": 22, "speed_km_per_s": 4.4, "lifetime_ps": 20, "percent_of_heat": 4.5}, {"branch": 2, "at": "q = (1/11, 0, 0)", "equivalent_wavevectors": 6, "frequency_cm-1": 26, "speed_km_per_s": 5.1, "lifetime_ps": 10, "percent_of_heat": 3.1}, {"branch": 3, "at": "q = (1/11, 0, 0)", "equivalent_wavevectors": 6, "frequency_cm-1": 36, "speed_km_per_s": 5.9, "lifetime_ps": 5.4, "percent_of_heat": 2.2}, {"branch": 2, "at": "q = (0, 1/11, 1/3)", "equivalent_wavevectors": 6, "frequency_cm-1": 34, "speed_km_per_s": 4.0, "lifetime_ps": 11, "percent_of_heat": 2.0}, {"branch": 3, "at": "q = (1/11, 0, 1/3)", "equivalent_wavevectors": 6, "frequency_cm-1": 59, "speed_km_per_s": 5.3, "lifetime_ps": 4.9, "percent_of_heat": 1.6}, {"branch": 1, "at": "q = (1/11, 0, 1/3)", "equivalent_wavevectors": 6, "frequency_cm-1": 27, "speed_km_per_s": 2.5, "lifetime_ps": 20, "percent_of_heat": 1.4}, {"branch": 3, "at": "q = (0, 0, 1/3)", "equivalent_wavevectors": 2, "frequency_cm-1": 46, "speed_km_per_s": 5.3, "lifetime_ps": 9.3, "percent_of_heat": 1.4}, {"branch": 1, "at": "q = (0, 1/11, 1/3)", "equivalent_wavevectors": 6, "frequency_cm-1": 28, "speed_km_per_s": 3.0, "lifetime_ps": 13, "percent_of_heat": 1.4}], "heat_capacity_weighted_anharmonic_linewidth_percent_of_frequency": 5.0, "cubic_forces_at_classical_thermal_displacements_percent_of_harmonic": 24, "four_phonon_percent_of_heat_carrying_phonons_scattering": 20, "tunnelling_percent_of_conductivity": 13}, "structure": {"cell": {"a": 4.889, "c": 12.969}, "sites": [["Mg", "3a", 0, 0, 0], ["Co", "3b", 0, 0, 0.5], ["F", "18f", 0.0223, 0.382, 0.2456]], "relaxed_in": "r²SCAN+U (U = 2.3 eV on Co)", "starting_structure": "a calculated one from the Materials Project"}, "ground_state": {"method": "r²SCAN+U", "program": "dft", "energy_above_hull_meV_per_atom": 0, "magnetic_order": "antiferromagnetic", "kind_of_order_is_decided_in_this_method": false}, "notes_on_the_results": {"notes": ["The forces are those of the antiferromagnetic state that was calculated, at 0 K. Its spins or orbitals then have less symmetry than the crystal, so the fit averages the force constants over their domains, and misses the harmonic forces by 1.8%. Heat that the spins carry is left out, and so is their scattering of phonons. That scattering would lower the lattice's part, above all where the spins are disordered. In our test at 300 K, MnF₂, MnO and MnTe, and NiO and Fe₂O₃ with a U, came out at 0.7 to 1.4 times their measured conductivities, but Cr₂O₃ at 3.4 times.", "The conductivity would be 23% higher without four-phonon scattering, and unchanged in the relaxation-time approximation.", "Our own correction for the longest sound waves, which phono3py's mesh samples poorly, gives 8% of the conductivity.", "The grains' walls are taken to scatter every phonon. The conductivity in grains includes 0.54 W/(m K) of tunnelling, which was calculated again with the walls' scattering added to the modes' widths. The values by axis within one grain include tunnelling.", "Tunnelling isn't calculated again for the mean values without four-phonon scattering and with one isotope of each element, but is held at 0.54 W/(m K).", "By the fitted force constants, the lowest optical mode at Γ is 144 cm⁻¹, with 100% of its kinetic energy on F; and the lowest mode of the waves that double the cell, at q = (0, 1/2, 1), is 88 cm⁻¹, moving the atoms mostly perpendicular to c, with 54% of its kinetic energy on F, 33% on Co and 13% on Mg. A mode can be low because its atoms are heavy, so these shares needn't show which atom is held most loosely.", "At 600 K its phonons are strongly damped. Heat then also shifts their frequencies, which is left out, and can change the value by a third or more.", "A separate calculation of its harmonic spectrum, by frozen waves, found no imaginary mode at its own wavevectors.", "The remaining notes are on the crystal's structure and ground state.", "The magnetic order is undecided, since the lowest states are too close to rank with confidence.", "The gap depends on the order: in r²SCAN+U and on the same k-points, another state, with a net moment of 1.0 μB per formula unit, has a gap that is 0.16 eV narrower."]}, "run_times": {"this_property": ["Drawing of randomly displaced supercells: 2 s on 4 vCPUs (AMD EPYC).", "r²SCAN+U single point, 88 runs (spin-polarised): from 17 s (64 atoms, 4 k-points) to 4.9 min (80 atoms, 2×2×2 k-mesh) on 16 vCPUs, summing to 1.8 h.", "PBEsol+U single point, 4 runs (16 atoms, spin-polarised): from 10 s (32 k-points, light settings) to 20 s (60 k-points) on 4 vCPUs (AMD EPYC), summing to 53 s.", "PBEsol+U single point (16 atoms, 210 k-points, spin-polarised): 13 s on 16 vCPUs (AMD EPYC).", "PBEsol+U search for the lowest filling of the orbitals, 2 runs (16 atoms, 18 k-points, spin-polarised, light settings): 8 to 62 s each on 4 vCPUs (AMD EPYC).", "PBEsol+U relaxation (16 atoms, 60 k-points, spin-polarised, 7 steps): 13 s on 16 vCPUs (AMD EPYC).", "PBEsol+U single point with band energies, 3 runs (16 atoms, 210 k-points, spin-polarised): from 16 s (bands at 17 k-points) to 27 s (bands at 103 k-points) on 16 vCPUs, summing to 66 s.", "PBEsol+U DFPT permittivity and Born charges with their ground state (16 atoms, 120 k-points, further k-points of its own for the field's response, spin-polarised): 52 s on 16 vCPUs (AMD EPYC).", "phono3py and FourPhonon, phonon Boltzmann transport with three-phonon scattering and randomly sampled four-phonon processes, after a fit of force constants to given forces (8 atoms, 1,089 three-phonon q-points): 3.7 min on 16 vCPUs (AMD EPYC).", "Together these used 30 vCPU-hours."]}}